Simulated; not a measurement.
{"material": "LaRu₂ on InGaP₂(110)", "family": "metallic compounds on III–V and II–VI semiconductors", "design": {"semiconductor": "InGaP2", "face": "(110)", "contact": "LaRu2"}, "name": "LaRu₂ on InGaP₂(110)", "semiconductor": "InGaP2", "semiconductor_face": "(110)", "contact": "LaRu2", "contact_structure": "relaxed from COD 1523459", "contact_space_group": "Fd-3m", "spin": "none, so any magnetic order is left out", "terminating_element": null, "segregated_element": null, "method": "Periodic cells of alternating semiconductor and contact, each with two interfaces and its own orientation of the contact, which takes the strain. The learned potential PET-MAD chose each cell's endings and arrangement. Our DFT code then relaxed all but the semiconductor's middle in r²SCAN (PAW, 480 eV). A barrier joins r²SCAN's Fermi level to the bulk's HSE06 band edges through the electrostatic potential in that middle, with spin–orbit coupling in the valence edge. It and the interface energy are means of the cell's two interfaces. The interface energy is against the bulk semiconductor and the strained contact, whose strain energy is the learned potential's, at the chemical potentials given, which are in the middle of any range that is left free, and against the pure element for any added atoms. That with no reservoir has each cell at the potentials that favour it least, of those that the two crystals allow with the difference between the two mixed elements held as given. A relaxation has settled once its forces are under 0.12 eV/Å and the next step promises under 0.03 eV, or once they are under 0.35 eV/Å and two steps have gained under 0.03 eV.", "check_against_measurements": {"summary": "This method failed its comparison with measurements on such contacts. Against 47 published barriers of cleanly laid contacts on III–V crystals, nearly all pure metals and two on an antimony-covered face, it was 0.30 eV off (root mean square), and 0.19 eV too low on average. The difference between two contacts on one crystal was 0.22 eV off, which is worse than the 0.17 eV of predicting none, though the difference between two semiconductors under one metal did beat that. These compounds, the ordered alloys and interface energies are unchecked. So these values are this method's, and aren't known to be a real contact's.", "properties": {}}, "notes": ["every interface is clean and at 0 K; the search lets the outer 3 to 4 Å of each crystal mix, which for a reactive metal can take up most or all of the contact, as that may be only 11 Å thick", "the search is short and can miss the lowest arrangement, and the barriers have no image lowering or band bending", "the k-mesh is shifted to leave out the zone's centre, so states at a band's very edge aren't sampled; a negative barrier means that the Fermi level lies in the band, and its size is rough", "VASP supplied the band edges' small steps from the k-mesh to the true extrema, and the spin–orbit shift", "the two mixed elements' chemical potentials differ as the energies of formation of InP and GaP do, or as nearly as the contact allows", "InGaP₂ is an ordered crystal, which stands for the alloy with equal parts"], "caution": "Some of these results are doubtful; see the notes after them.", "electron_barrier_eV": 0.7, "hole_barrier_eV": 1.03, "hse06_band_gap_eV": 1.73, "interface_energy_J_per_m2": -1.66, "interface_energy_with_no_reservoir_J_per_m2": -1.35, "values_are": "means over the cells", "cells_without_a_result": 0, "barrier_standard_error_eV": 0.37, "barrier_standard_error_is": "from the difference between a cell's two interfaces", "chemical_potentials_against_the_elements_eV": {"In": -0.35, "Ga": -0.64, "P": -0.35, "La": -0.15, "Ru": -0.08}, "cells": [{"contact_face": "(110)", "contact_strains_percent": [5.3, 4.3], "area_angstrom2": 45.7, "formula": "Ga13In12La13P29Ru21", "electron_barrier_eV": 0.7, "hole_barrier_eV": 1.03, "interface_energy_J_per_m2": -1.66, "rough_electron_barriers_at_the_semiconductors_upper_and_lower_faces_from_the_field_in_its_middle_eV": [1.07, 0.34], "k_mesh": [6, 4, 1], "largest_force_eV_per_angstrom": 0.094, "relaxation_settled": true, "thickest_mixed_layer_angstrom": 4.3, "contact_atoms": 34, "contact_atoms_over_3.6_angstrom_from_the_semiconductors": 14, "structure_from_the_learned_potential": {"lattice_angstrom": [[0.0, 5.714, 0.0], [-8.004, 0.0, 0.0], [-1.66, 2.68, 41.779]], "species": ["Ru", "Ru", "La", "La", "Ru", "Ru", "P", "P", "La", "Ru", "P", "Ru", "La", "P", "P", "Ga", "Ga", "In", "In", "P", "P", "Ga", "P", "Ga", "P", "P", "In", "P", "In", "Ga", "P", "Ga", "P", "P", "In", "P", "In", "Ga", "P", "Ga", "P", "P", "In", "P", "In", "Ga", "P", "Ga", "P", "P", "P", "In", "In", "Ga", "Ga", "P", "P", "P", "P", "In", "La", "In", "La", "Ga", "Ru", "La", "P", "P", "Ru", "Ru", "La", "La", "Ru", "Ru", "Ru", "Ru", "La", "La", "Ru", "Ru", "Ru", "Ru", "La", "La", "Ru", "Ru", "Ru", "Ru"], "cartesian_positions_angstrom": [[-5.117, 2.881, -15.85], [-5.367, 5.878, -15.635], [-2.398, 1.723, -15.415], [-0.537, 4.685, -15.244], [-7.246, 2.161, -14.418], [-3.553, 4.349, -14.037], [-5.836, 4.157, -14.13], [-0.335, 0.959, -12.929], [-4.675, 1.248, -12.928], [-1.784, 2.698, -12.31], [-3.645, 4.008, -11.791], [-1.926, 5.564, -11.753], [-7.309, 3.741, -11.521], [-2.067, 1.702, -10.225], [-6.042, 1.222, -10.17], [-3.911, 5.704, -9.936], [-0.245, 0.307, -9.75], [-5.961, 2.776, -8.071], [-2.014, 2.905, -7.96], [-7.978, 4.405, -8.017], [-4.019, 4.425, -7.975], [-4.002, 0.0, -6.003], [-6.003, 1.308, -6.003], [0.0, 0.0, -6.003], [-2.001, 1.308, -6.003], [-4.002, 4.406, -4.002], [-6.003, 2.857, -4.002], [0.0, 4.406, -4.002], [-2.001, 2.857, -4.002], [-4.002, 0.0, -2.001], [-6.003, 1.308, -2.001], [0.0, 0.0, -2.001], [-2.001, 1.308, -2.001], [-4.002, 4.406, 0.0], [-6.003, 2.857, 0.0], [0.0, 4.406, 0.0], [-2.001, 2.857, 0.0], [-4.002, 0.0, 2.001], [-6.003, 1.308, 2.001], [0.0, 0.0, 2.001], [-2.001, 1.308, 2.001], [-4.002, 4.406, 4.002], [-6.003, 2.857, 4.002], [0.0, 4.406, 4.002], [-2.001, 2.857, 4.002], [-4.002, 0.0, 6.003], [-6.003, 1.308, 6.003], [0.0, 0.0, 6.003], [-2.001, 1.308, 6.003], [-4.007, 4.337, 7.894], [-8.004, 4.388, 7.997], [-1.997, 2.825, 8.053], [-6.013, 2.8, 8.082], [-4.062, 5.602, 9.816], [-7.992, 5.774, 9.925], [-2.052, 1.321, 10.097], [-5.988, 1.321, 10.146], [-3.974, 4.201, 11.821], [-0.164, 4.868, 12.068], [-1.738, 2.919, 12.279], [-4.402, 1.229, 12.609], [-6.172, 3.844, 13.158], [-0.235, 0.838, 14.511], [-5.54, 5.486, 15.421], [-5.923, 2.303, 15.404], [-2.982, 3.601, 15.721], [-7.568, 3.804, 15.833], [-2.229, 0.881, 16.878], [-4.481, 1.215, 17.177], [-0.871, 4.675, 17.406], [-7.682, 1.545, 18.252], [-5.624, 4.127, 18.378], [-2.633, 2.734, 18.461], [-2.938, 5.404, 18.788], [-4.86, 1.242, 19.721], [-0.636, 4.336, 19.921], [-3.803, 4.149, 21.234], [-1.881, 1.391, 20.988], [-6.799, 5.827, 20.912], [-6.845, 2.789, 21.037], [-0.914, 4.273, 22.374], [-4.925, 1.405, 22.435], [-7.976, 1.495, 23.689], [-5.986, 4.313, 23.494], [-2.865, 2.794, 23.747], [-2.862, 5.869, 23.737], [-5.027, 1.517, 24.862], [-1.109, 4.424, 24.871]]}, "structure_relaxed_in_r2scan": {"lattice_angstrom": [[0.0, 5.714, 0.0], [-8.004, 0.0, 0.0], [-1.487, 2.854, 41.772]], "species": ["Ru", "Ru", "La", "La", "Ru", "Ru", "P", "P", "La", "Ru", "P", "Ru", "La", "P", "P", "Ga", "Ga", "In", "In", "P", "P", "Ga", "P", "Ga", "P", "P", "In", "P", "In", "Ga", "P", "Ga", "P", "P", "In", "P", "In", "Ga", "P", "Ga", "P", "P", "In", "P", "In", "Ga", "P", "Ga", "P", "P", "P", "In", "In", "Ga", "Ga", "P", "P", "P", "P", "In", "La", "In", "La", "Ga", "Ru", "La", "P", "P", "Ru", "Ru", "La", "La", "Ru", "Ru", "Ru", "Ru", "La", "La", "Ru", "Ru", "Ru", "Ru", "La", "La", "Ru", "Ru", "Ru", "Ru"], "cartesian_positions_angstrom": [[-5.033, 2.898, -15.85], [-5.426, 5.852, -15.668], [-2.469, 1.704, -15.492], [-0.623, 4.64, -15.246], [-7.22, 2.099, -14.513], [-3.616, 4.4, -14.04], [-5.935, 4.157, -14.145], [-0.566, 1.077, -13.069], [-4.747, 1.328, -12.937], [-1.916, 2.745, -12.286], [-3.795, 4.081, -11.815], [-1.971, 5.559, -11.738], [-7.378, 3.714, -11.55], [-2.089, 1.725, -10.245], [-6.056, 1.238, -10.171], [-3.912, 5.716, -9.933], [-0.265, 0.308, -9.776], [-5.977, 2.782, -8.082], [-2.01, 2.891, -7.971], [-7.996, 4.412, -8.01], [-4.018, 4.416, -7.972], [-4.002, 0.0, -6.003], [-6.003, 1.308, -6.003], [0.0, 0.0, -6.003], [-2.001, 1.308, -6.003], [-4.002, 4.406, -4.002], [-6.003, 2.857, -4.002], [0.0, 4.406, -4.002], [-2.001, 2.857, -4.002], [-4.002, 0.0, -2.001], [-6.003, 1.308, -2.001], [0.0, 0.0, -2.001], [-2.001, 1.308, -2.001], [-4.002, 4.406, 0.0], [-6.003, 2.857, 0.0], [0.0, 4.406, 0.0], [-2.001, 2.857, 0.0], [-4.002, 0.0, 2.001], [-6.003, 1.308, 2.001], [0.0, 0.0, 2.001], [-2.001, 1.308, 2.001], [-4.002, 4.406, 4.002], [-6.003, 2.857, 4.002], [0.0, 4.406, 4.002], [-2.001, 2.857, 4.002], [-4.002, 0.0, 6.003], [-6.003, 1.308, 6.003], [0.0, 0.0, 6.003], [-2.001, 1.308, 6.003], [-4.003, 4.33, 7.888], [-7.998, 4.398, 8.003], [-1.986, 2.829, 8.053], [-6.013, 2.806, 8.085], [-4.04, 5.593, 9.816], [-7.985, 5.786, 9.944], [-2.045, 1.338, 10.091], [-5.97, 1.332, 10.141], [-3.954, 4.22, 11.85], [-0.158, 4.878, 12.098], [-1.708, 2.923, 12.288], [-4.351, 1.231, 12.6], [-6.162, 3.788, 13.127], [-0.119, 0.895, 14.494], [-5.464, 5.446, 15.412], [-5.705, 2.306, 15.435], [-2.856, 3.569, 15.722], [-7.352, 3.829, 15.833], [-2.031, 0.826, 16.867], [-4.28, 1.13, 17.12], [-0.749, 4.596, 17.351], [-7.495, 1.504, 18.247], [-5.41, 4.132, 18.381], [-2.443, 2.652, 18.478], [-2.688, 5.481, 18.907], [-4.603, 1.274, 19.679], [-0.458, 4.342, 19.875], [-3.6, 4.167, 21.265], [-1.681, 1.443, 21.081], [-6.609, 5.885, 20.791], [-6.721, 2.795, 20.993], [-0.725, 4.349, 22.36], [-4.806, 1.446, 22.397], [-7.861, 1.578, 23.689], [-5.883, 4.41, 23.399], [-2.761, 2.883, 23.84], [-2.745, 5.92, 23.786], [-4.938, 1.708, 24.782], [-0.947, 4.519, 24.786]]}}], "notes_on_the_results": {"notes": ["in cell 1 the two interfaces together are rich in the semiconductor's anions, as the search could choose among a face's endings and add atoms; a real contact with fewer to draw on could have another barrier", "in its cell the two crystals have mixed, so the interface isn't abrupt: the barrier there is that of the mixed layer found, and not of the contact's own crystal and face, and the interface energy includes the heat of that reaction, as far as this thin cell and short search let it go", "the search could add or remove atoms at the chemical potentials given, as if from a reservoir, and the interface energy includes what that gained; had the two crystals been their only source, with pure elements left over or the alloy's proportions shifted, the same cells would give −1.35 J/m², or less if those elements reacted in turn", "the learned potential has this contact's own cell up to 5% from r²SCAN's, so its choice of cells, and the strain energy that the interface energy rests on, are less sure"]}, "run_times": ["structure search with the learned potential PET-MAD, 3 runs (88 to 158 atoms): 332 to 800 s each on 16 vCPUs (AMD EPYC, Intel Xeon).", "r²SCAN relaxation in our DFT code (88 atoms): 187 s on 16 vCPUs (AMD EPYC).", "r²SCAN single point in our DFT code (88 atoms): 601 s on 16 vCPUs (AMD EPYC)."]}